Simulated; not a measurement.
{"formula": "SbSI", "space_group": "Pnma", "property": "relaxed structure and ground state", "method": {"name": "RPBE", "program": "dft", "in_general": "The crystal is relaxed with density functional theory in a plane-wave PAW code, using RPBE, a GGA functional, with spin. DFT starts from a learned potential's guess (PET-MAD or PET-OMat) where that lies near the starting structure, and from the starting structure too where the guess goes far. A few collinear magnetic orders are tried wherever a moment survives, and the relaxation keeps the starting symmetry unless such an order lowers it. All this is at 0 K, for perfectly ordered crystals, without zero-point energy, spin–orbit coupling, a Hubbard U or long-range dispersion forces.", "caveats": ["Spin–orbit coupling, which is left out, may narrow this gap. In our tests on 207 iodides, pooled over methods from PBE and r²SCAN to hybrids and G₀W₀, it took 0.2 eV off the gap in the median, and up to 0.5."]}, "caution": "Some of these results are doubtful; see the notes after them.", "values": {"volume_Å3_per_atom": 48.59, "density_g_per_cm3": 3.2, "formation_energy_eV_per_atom": -0.315, "band_gap_eV": 1.96, "least_direct_gap_eV": 2.02, "magnetic_order": "none"}, "structure": {"cell": {"a": 11.596, "b": 4.226, "c": 11.898}, "sites": [["Sb", "4c", 0.063, 0.25, 0.1193], ["S", "4c", 0.3752, 0.25, 0.478], ["I", "4c", 0.0289, 0.25, 0.7102]], "relaxed_in": "RPBE", "starting_structure": "a measured one from the Crystallography Open Database", "before_relaxation": {"space_group": "Pnma", "cell": {"a": 8.52, "b": 4.1, "c": 10.13}, "sites": [["Sb", "4c", 0.1189, 0.25, 0.1243], ["S", "4c", 0.3404, 0.25, 0.4502], ["I", "4c", 0.008, 0.25, 0.6724]]}}, "measured": ["Measured at an unlisted temperature: a = 8.520 Å, b = 4.100 Å and c = 10.130 Å (Kikuchi et al., Journal of the Physical Society of Japan 23, 337, 1967; COD 1537520). The relaxed volume is 64.8% larger. In the measured cell, the relaxed fractional coordinates put every atom within 0.48 Å of its measured place."], "notes_on_the_results": {"notes": ["Relaxed SbSI: space group Pnma, 12 atoms in the primitive cell, 48.59 Å³ per atom, 3.20 g/cm³", "Neighbours: Sb has 3 S (1 at 2.47 and 2 at 2.79 Å) and 2 I at 3.12 Å [SbS₃I₂ square pyramid]. S has 3 Sb (1 at 2.47 and 2 at 2.79 Å). I has 2 Sb at 3.12 Å (85° apart). The shortest Sb–Sb distance is 3.83 Å.", "The strongest bonds, judged by their lengths, form chains, and the shortest contact between those is S–I at 4.87 Å.", "DFT ends in this structure from a learned potential's guess, which lay near the starting structure.", "Formation energy: −0.315 eV per atom, from rhombohedral Sb (space group R-3m), orthorhombic S₈ (space group Fddd) and solid I₂ (space group Cmce).", "Magnetism: no moments survive from a start with parallel spins.", "Band gap (RPBE): 1.96 eV, indirect, from a point near k = (0.39, 0.17, 0.06) to the zone-boundary point k = (0.5, 0, 0.5). The least direct gap is 2.02 eV, at the zone-boundary point k = (0.5, 0, 0.5). Spin–orbit coupling, which is left out, may narrow this gap. In our tests on 207 iodides, pooled over methods from PBE and r²SCAN to hybrids and G₀W₀, it took 0.2 eV off the gap in the median, and up to 0.5. Here k is in the reciprocal axes of the conventional cell."], "on_the_method": {"caveats": ["Its layers, chains or molecules are all but unbound in this functional, so its volume probably depends on where the relaxation stopped."]}}, "run_times": {"this_calculation": ["RPBE single point (12 atoms, 36 k-points, spin-polarised): 44 s on 4 vCPUs (Intel Xeon).", "RPBE relaxation, unconverged (12 atoms, 36 k-points, 30 steps): 6.2 min on 4 vCPUs (AMD EPYC).", "RPBE relaxation (12 atoms, 20 k-points, 2 steps): 15 s on 4 vCPUs (Intel Xeon).", "RPBE relaxation (12 atoms, 84 k-points, 2 steps): 13 s on 16 vCPUs (Intel Xeon).", "RPBE single point with band energies (12 atoms, 20 k-points, bands at 56 k-points): 8 s on 16 vCPUs (AMD EPYC).", "RPBE single point with band energies, 2 runs (12 atoms, 20 k-points): 21 s (bands at 18 k-points) and 42 s (bands at 38 k-points) on 4 vCPUs (AMD EPYC).", "Together these used 39 vCPU-minutes."]}}